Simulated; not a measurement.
{"formula": "Tl4Y3NpS8", "space_group": "R-3m", "property": "relaxed structure and formation energy", "method": {"name": "r²SCAN+rVV10", "program": "dft", "known_error": "On compounds of Pa to Cm in our tests, with or without rVV10, it missed over 50 measured formation enthalpies by 0.07 to 0.08 eV per atom and 147 volumes by 2.2% on average."}, "notes": ["A learned potential took the relaxation's first steps, and DFT finished it. No distortion of lower symmetry was looked for, except any that an order of spins or orbitals brings, so the crystal may be unstable against one.", "The values with spin–orbit coupling rest on a further run, with no atom moved and the spins started along c. All the others leave it out. With Pa to Cm we haven't tested the coupling's effect on the formation energy against measurement, and it can differ much between functionals and between programs.", "The hull is built from a list of measured and predicted phases of these elements, in the same method. Most of those were relaxed by a learned potential and then loosely by DFT, which in a few left the potential's cell as it was.", "In our tests the cohesive energies of 22 transition metals missed by 0.4 eV per atom on average, and a compound carries its elements' errors in proportion.", "In our tests the cohesive energies of Th to Cm missed by up to 1 eV per atom.", "Without spin–orbit coupling, which lowers free atoms of Tl, Pb, Bi and Po, the cohesive energy is too high.", "A label such as Tl1 counts that element's sites, in the structure's order.", "Our list of phases has no other structure of this formula, so none was compared.", "A partly filled 5f shell has several states in r²SCAN, and a calculation can end in one that is up to 0.1 eV per atom above the lowest, with another gap and another ranking of the magnetic orders.", "The moments on neptunium are the spins alone, without the orbital moment, which opposes the spin and is usually as large or larger. The real moments on neptunium, and their order, may be quite different, or they may vanish.", "Neptunium has no stable isotope, so this crystal is radioactive.", "Whether the band gap is direct is left open, since the calculated cell, of 32 atoms, is nearly 8 copies of a smaller one, whose bands it folds together. r²SCAN puts the filled 5f levels of neptunium too high and the empty ones too low, so the real gap may be much wider than r²SCAN's.", "With spin–orbit coupling a gap in r²SCAN+rVV10 is usually too narrow, so it needn't be nearer the real one than the gap without.", "r²SCAN+rVV10 can choose the wrong magnetic order, or give one to a crystal that really has none."], "caution": "Some of these results are doubtful; see the notes after them.", "structure": {"cell": {"a": 8.053, "c": 22.311}, "sites": [["Tl", "3a", 0, 0, 0], ["Tl", "9e", 0.5, 0, 0], ["Y", "9d", 0.5, 0, 0.5], ["Np", "3b", 0, 0, 0.5], ["S", "6c", 0, 0, 0.2332], ["S", "18h", 0.164, 0.836, 0.0996]], "relaxed_in": "r²SCAN+rVV10", "before_relaxation": {"source": "a calculated one from the Alexandria database", "space_group": "R-3m", "cell": {"a": 8.095, "c": 22.56}, "sites": [["Tl", "3a", 0, 0, 0], ["Tl", "9e", 0.5, 0, 0], ["Y", "9d", 0.5, 0, 0.5], ["Np", "3b", 0, 0, 0.5], ["S", "6c", 0, 0, 0.2326], ["S", "18h", 0.166, 0.834, 0.1007]]}}, "values": {"formation_energy_eV_per_atom": -1.673, "energy_above_hull_meV_per_atom": 4, "cohesive_energy_eV_per_atom": 4.92, "band_gap_eV": 1.23, "density_g_per_cm3": 6.27, "volume_Å3_per_atom": 26.1, "magnetic_order": "antiferromagnetic", "kind_of_order_is_decided_in_this_method": true, "net_moment_μB_per_formula_unit": 0.0, "formation_energy_with_spin_orbit_eV_per_atom": -1.622, "band_gap_with_spin_orbit_eV": 0.95, "dimensions_of_bonding": 3, "is_polar": false, "nearest_neighbours_Å": {"Y–S": 2.75, "Np–S": 2.8, "Tl–S": 3.19}, "neighbours": {"Tl1": "6 S at 3.19 Å [TlS₆ octahedron, angles 77 to 103°]", "Tl2": "6 S (2 at 3.22 and 4 at 3.23 Å) [TlS₆ octahedron, angles 77 to 103°]", "Y": "6 S (4 at 2.75 and 2 at 2.76 Å) [YS₆ octahedron, angles 86 to 94°]", "Np": "6 S at 2.80 Å [NpS₆ octahedron, angles 86 to 94°]", "S1": "3 Y at 2.76 Å and 3 Tl at 3.22 Å", "S2": "2 Y at 2.75 Å, 1 Np at 2.80 Å and 3 Tl (1 at 3.19 and 2 at 3.23 Å)"}, "lowest_mixture_of_other_formulas": [{"formula": "TlYS2", "space_group": "R-3m", "share_of_atoms": 0.625, "formation_energy_eV_per_atom": -1.736, "structure_is_from": "the Materials Project"}, {"formula": "Tl3YS3", "space_group": "P2_1/m", "share_of_atoms": 0.219, "formation_energy_eV_per_atom": -1.178, "structure_is_from": "Alexandria"}, {"formula": "Np2S3", "space_group": "Pnma", "share_of_atoms": 0.156, "formation_energy_eV_per_atom": -2.137, "structure_is_from": "the Materials Project"}], "energy_above_that_mixture_meV_per_atom": 4}, "notes_on_the_results": {"notes": ["Through its 6 S, Tl1 shares edges with 6 Tl and 6 Y, and corners with 6 Np. Through its 6 S, Tl2 shares edges with 6 Tl, 4 Y and 2 Np, and corners with 6 Y. Through its 6 S, Y shares edges with 6 Tl, 4 Y and 2 Np, and corners with 6 Tl. Through its 6 S, Np shares edges with 6 Tl and 6 Y, and corners with 6 Tl.", "The formation energy is relative to hcp Tl, hcp Y (ferromagnetic in r²SCAN+rVV10, unlike the real metal; the moments lower that metal by about 40 meV per Y atom), α-Np and orthorhombic S₈.", "Its band edges weren't searched for again with spin–orbit coupling, so its gap with that may be too wide."]}, "run_times": {"relaxation_and_ground_state": ["The learned potential PET-OMat, first guess at the structure, which DFT may not use (16 atoms): 6 s on 4 vCPUs (Intel Xeon).", "r²SCAN+rVV10 single point, 4 runs (16 atoms, spin-polarised): from 41 s (25 k-points, light settings) to 65 s (25 k-points) on 4 vCPUs (Intel Xeon), summing to 3.4 min.", "r²SCAN+rVV10 single point, 3 runs (32 atoms, spin-polarised, light settings): from 31 s to 42 s (both of those: 16 k-points) on 16 vCPUs (Intel Xeon), summing to 1.9 min.", "r²SCAN+rVV10 relaxation, 4 runs (spin-polarised): from 52 s (16 atoms, 100 k-points, 2 steps) to 5.2 min (32 atoms, 64 k-points, 2 steps) on 16 vCPUs (Intel Xeon), summing to 8.8 min.", "r²SCAN+rVV10 single point with band energies, 3 runs (32 atoms, spin-polarised): from 99 s (64 k-points, bands at 14 k-points) to 3.5 min (64 k-points, bands at 42 k-points) on 16 vCPUs (Intel Xeon), summing to 7.5 min.", "r²SCAN+rVV10+SOC single point with band energies (32 atoms, 15 k-points, bands at 9 k-points): 24 min on 16 vCPUs (Intel Xeon).", "Together these used 12 vCPU-hours."]}}